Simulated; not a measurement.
{"formula": "Ba2MgPt", "space_group": "R3m", "property": "one free layer's structure and bands, and the energy to peel it off the crystal", "method": {"name": "r²SCAN+rVV10", "program": "dft", "known_error": "In our tests its exfoliation energies lay within the wide scatter of measurements for three crystals and 35% under the one measurement for a fourth, and of gapless layers only graphene has been compared, whose work function it put 0.3 eV too low."}, "notes": ["The layer's values leave out spin–orbit coupling.", "The layer was relaxed with about 14 Å of vacuum between its images, keeping its symmetry, and wasn't tested for distortions or unstable vibrations. Its cell is converged to about 0.3% by its stress, with any steps made between relaxations in fixed cells.", "The space group and the ground state are the bulk crystal's, as are the sizes of the errors in the later notes, though their warnings about the method hold for the layer too."], "caution": "Some of these results are doubtful; see the notes after them.", "values": {"exfoliation_energy_meV_per_Å2": 32.7, "exfoliation_energy_meV_per_atom": 151, "layer_band_gap_eV": 0.0, "layer_states_at_fermi_level_per_eV_per_atom": 0.76, "layer_work_function_eV": 2.46, "layer_magnetic_order": "none", "layer_thickness_between_outermost_nuclei_Å": 4.33, "layer_strain_when_freed_percent": 0.0, "layer_spacing_in_the_crystal_Å": 8.44, "shortest_contact_between_layers_Å": 4.86}, "structure": {"free_layer": {"layer_group_in_its_standard_setting": "p-6m2", "cell": {"a": 4.622, "b": 4.622, "gamma": 120.0}, "columns": ["element", "x", "y", "height_Å"], "atoms": [["Ba", 0.0, 0.0, -2.165], ["Ba", 0.0, 0.0, 2.165], ["Mg", 0.3333, 0.6667, 0.0], ["Pt", 0.6667, 0.3333, 0.0]], "relaxed_in": "r²SCAN+rVV10"}, "bulk_crystal": {"cell": {"a": 4.622, "c": 25.333}, "sites": [["Ba", "3a", 0, 0, 0], ["Ba", "3a", 0, 0, 0.1732], ["Mg", "3a", 0, 0, 0.4199], ["Pt", "3a", 0, 0, 0.7539]], "relaxed_in": "r²SCAN+rVV10", "starting_structure": "a calculated one from the Alexandria database"}}, "ground_state": {"method": "r²SCAN+rVV10", "program": "dft", "energy_above_hull_meV_per_atom": 72, "magnetic_order": "none"}, "notes_on_the_results": {"notes": ["Those differ slightly, which adds to the error of any difference between the runs, and can by itself fail a check.", "The shortest contact between the crystal's layers is Ba–Ba, which may be partly a chemical bond, unlike those in the van der Waals crystals of our tests."]}, "run_times": {"this_property": ["r²SCAN+rVV10 single point (4 atoms, 1,152 k-points): 41 s on 4 vCPUs (AMD EPYC).", "r²SCAN+rVV10 single point (4 atoms, 1,152 k-points): 24 s on 16 vCPUs (AMD EPYC).", "r²SCAN+rVV10 single point, 4 runs (4 atoms, 144 k-points, cell with vacuum): from 23 s to 1.9 min (spin-polarised) on 4 vCPUs (AMD EPYC), summing to 4.5 min.", "r²SCAN+rVV10 relaxation in a fixed cell, 2 runs (4 atoms, 144 k-points, cell with vacuum): 53 s (3 steps) and 73 s (4 steps) on 4 vCPUs (AMD EPYC).", "r²SCAN+rVV10 single point with band energies (4 atoms, 144 k-points, bands at 78 k-points, cell with vacuum): 41 s on 4 vCPUs (AMD EPYC).", "Together these used 38 vCPU-minutes."]}}